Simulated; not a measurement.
{"material": "amorphous SiO₂/largely crystalline HfO₂ with an oxide layer of 50% Ca and 50% Mg, at 10.9×10¹⁴ cations/cm²", "family": "thinner and thicker dipole layers between amorphous silica and largely crystalline hafnia", "design": {"dopant": "Ca", "codopant": "Mg", "share": 50, "cations": 12}, "added_cations_1e14_per_cm2": {"Ca": 5.44, "Mg": 5.44}, "method": "Learned potentials made this structure. NEP89 quenched the two films, and PET-MAD relaxed them, and then, with every mass set to 25 u, melted the middle of the stack at 5000 K, held it at 3200 K for 4.5 ps, cooled it to 1400 K in 9 ps and then to 100 K, and relaxed it. r²SCAN at 500 eV (PAW, Γ point, dipole correction) then relaxed it for up to 12 steps, towards 0.12 eV/Å. Atoms tagged 0 stayed where the potentials put them, and those tagged 2 moved as one body. The undoped stacks' and crystalline oxides' values were calculated beforehand in the DFT code, with the same PAW files. A threshold shift is the vacuum step of a blank, which is the same stack with a layer of HfO₂, less this stack's. The blank's layer has as many cations as this one. What HSE06 adds to the blank is taken from a blank with eight. No cell was tested for whether bonds still join the silica to the hafnia.", "check_against_measurements": "At this dose the method failed its check. With La, Al and Y, mean shifts from the blank were 0.37 V off, where predicting no shift gives 0.29, though the three came out in the measured order. From the stack with no layer, which wasn't the check's zero, they were 0.20 V off. The measured values were interpolated or scaled from other doses, and the other elements and quantities are unchecked at this one. No measured shift was compared for Ca. Measured with Mg alone, in other stacks: −0.2 V (Ritzenthaler et al., ICICDT 2015) and −0.5 V (Sato et al., VLSI Symposium 2008), both at unknown doses.", "limits": "There is no silicon channel, gate metal or fixed charge, and the layer was put at the interface by hand. The potentials have no explicit long-range electrostatics. PET-MAD's energies favour large dipoles more than r²SCAN's do, so it probably exaggerates differences between layers. The slab's free faces can set its gap. The melt's height is fixed by an assumed volume for each oxide, which the added thickness mostly repeats.", "note": "This is one small glass. Its step scatters from glass to glass by 0.6 to 1.2 V, depending on the layer, so only the mean of many is a prediction. A state's shares are as the DFT code divides it among the atoms, and another division would give other shares.", "zero_of_the_shifts": "The blank only adds HfO₂ to HfO₂, which should shift nothing, yet its vacuum step lies 0.41 ± 0.05 V from that of the stack with no layer, for an unknown cause. So the zero of these shifts is unsure by about that much, and those from the blank were mostly more negative than the measured ones.", "threshold_shift_of_all_cells_V": {"mean": -1.0, "standard_error": 0.08, "cells": 127, "mean_from_the_stack_with_no_layer": -0.579}, "r2SCAN": {"vacuum_step_hafnia_less_silica_eV": -0.505, "slab_gap_eV": 4.302, "highest_filled_state_shares": {"O": 0.95, "Si": 0.0, "Hf": 0.02, "Ca": 0.01, "Mg": 0.02}, "lowest_empty_state_shares": {"O": 0.58, "Si": 0.2, "Hf": 0.15, "Ca": 0.05, "Mg": 0.03}, "threshold_shift_V": -1.045, "largest_force_left_eV_per_angstrom": 0.077, "dopants": {"Ca": {"effective_coordination_number": 4.74, "oxygen_bond_angstrom": 2.332, "share_of_its_oxygens_on_Si": 0.59, "share_of_its_oxygens_on_Hf": 0.44}, "Mg": {"effective_coordination_number": 4.44, "oxygen_bond_angstrom": 2.057, "share_of_its_oxygens_on_Si": 0.5, "share_of_its_oxygens_on_Hf": 0.54}}, "Si_O_Si_bridges": 40, "oxygens_on_one_Si": 15, "O_O_bonds": 0}, "structure_from_the_learned_potentials": {"cell_angstrom": [10.5, 10.5, 29.0], "elements": "O Si O Si O O O Si O O Si Si O O Si Si O Si O Si O O O O O O Si O O Si Si O Si O O O O O O O O O Si O Si Si Si Si O O O O O O O O Si Si O O O O Si Si O O Si O O O O Si O O Hf O Hf O O O O O O O Hf Hf O Hf O O O O O O O O O O O Hf O Hf O O O Hf Hf O Hf O Hf O O O O Hf O O O O O Hf Hf Hf O Hf O Hf O O O O O Hf Hf O Hf Hf Hf O Hf O Hf O O Ca Mg O O O O Ca Mg O O Ca Ca Ca Ca Mg O O O Mg Mg Mg O O", "tags": "100110101110011100010110001110011100100000011001011110001000101100111110121121111111111222122111222222212111222122212121222111112221211222211122111111111111111111111111", "positions_angstrom": [[6.891, 0.921, 11.941], [8.084, 5.656, 6.464], [2.458, 1.23, 7.66], [3.096, 2.788, 11.32], [4.176, 6.508, 9.846], [4.621, 7.228, 5.369], [2.465, 2.806, 9.78], [8.967, 0.831, 7.048], [3.302, 8.87, 11.038], [6.042, 8.54, 10.651], [3.832, 5.194, 12.93], [7.81, 8.662, 6.665], [7.625, 8.585, 8.299], [8.67, 7.183, 10.553], [3.252, 7.278, 10.982], [6.309, 8.915, 9.197], [8.011, 5.58, 8.092], [2.859, 3.557, 5.631], [8.404, 7.239, 6.137], [0.232, 4.616, 15.859], [5.014, 1.647, 7.107], [0.328, 3.303, 14.861], [9.08, 3.33, 12.658], [6.356, 9.006, 6.033], [0.539, 3.223, 7.829], [4.599, 8.04, 7.832], [6.099, 2.156, 11.193], [8.912, 4.671, 10.343], [6.788, 6.902, 14.766], [5.016, 5.669, 5.783], [3.93, 6.607, 8.259], [7.977, 9.056, 12.57], [1.215, 7.379, 9.067], [3.451, 6.721, 12.482], [9.648, 1.973, 6.1], [4.716, 5.544, 7.361], [0.886, 0.338, 10.746], [10.43, 6.488, 8.816], [6.643, 5.344, 5.699], [5.637, 10.237, 8.622], [2.336, 6.854, 8.016], [2.965, 3.714, 7.242], [6.07, 1.26, 8.254], [6.754, 3.565, 11.534], [6.82, 5.557, 13.852], [10.417, 3.417, 6.31], [4.815, 8.59, 6.303], [9.098, 8.464, 11.508], [9.85, 0.458, 8.343], [9.2, 9.619, 10.357], [8.975, 0.755, 13.829], [5.39, 5.277, 13.199], [1.708, 6.96, 10.547], [3.967, 4.629, 5.036], [7.546, 1.38, 7.606], [0.984, 8.976, 8.908], [7.669, 0.056, 13.18], [3.644, 0.997, 6.518], [3.87, 9.921, 6.088], [9.304, 4.615, 6.079], [4.503, 1.874, 11.516], [1.226, 3.705, 5.327], [8.975, 6.02, 9.429], [8.204, 4.316, 11.78], [8.76, 9.914, 6.26], [3.258, 1.998, 5.271], [0.031, 10.145, 9.573], [6.468, 10.309, 14.238], [6.117, 2.124, 9.577], [7.884, 5.676, 12.617], [2.118, 2.331, 12.5], [2.073, 2.758, 8.195], [9.242, 4.493, 16.578], [3.192, 9.047, 22.142], [8.501, 3.234, 18.124], [8.427, 7.378, 20.185], [1.44, 7.933, 22.428], [7.095, 4.761, 18.774], [10.007, 10.208, 18.102], [4.993, 2.418, 20.346], [8.472, 9.048, 16.235], [8.406, 2.321, 20.093], [6.737, 10.197, 18.078], [3.177, 2.752, 18.511], [3.176, 1.063, 19.738], [3.223, 6.708, 19.836], [4.836, 10.437, 19.833], [10.191, 0.02, 23.53], [8.439, 4.117, 23.957], [4.938, 4.117, 23.964], [1.45, 7.781, 20.292], [8.442, 1.311, 23.906], [1.442, 9.371, 23.954], [4.975, 7.773, 20.253], [9.871, 4.623, 19.151], [1.745, 5.327, 19.703], [10.19, 9.047, 22.141], [8.439, 9.369, 23.956], [4.94, 6.56, 23.907], [3.192, 5.267, 23.533], [10.187, 1.27, 21.946], [3.192, 0.016, 23.533], [1.437, 6.561, 23.899], [6.452, 2.34, 18.193], [1.436, 1.313, 23.903], [10.093, 0.917, 19.833], [10.344, 6.433, 19.809], [10.223, 7.65, 18.243], [6.69, 0.018, 23.533], [3.193, 3.797, 22.142], [8.438, 2.682, 22.431], [8.376, 10.218, 20.034], [6.686, 3.798, 22.143], [3.192, 1.27, 21.951], [4.941, 9.368, 23.96], [1.252, 3.628, 18.766], [6.685, 6.521, 21.951], [1.399, 10.402, 19.86], [6.688, 9.049, 22.141], [1.378, 2.376, 20.366], [10.19, 6.519, 21.946], [8.439, 7.932, 22.43], [6.689, 5.266, 23.535], [1.37, 9.104, 18.231], [4.794, 4.893, 17.048], [8.345, 8.894, 18.366], [4.741, 5.293, 19.876], [3.074, 10.173, 15.596], [1.443, 4.119, 23.956], [3.191, 6.52, 21.949], [4.944, 1.311, 23.909], [10.32, 2.236, 18.254], [8.441, 6.558, 23.9], [5.003, 3.748, 18.629], [6.542, 6.443, 19.811], [10.191, 3.795, 22.141], [4.94, 7.93, 22.432], [1.442, 2.681, 22.429], [10.191, 5.267, 23.53], [8.313, 1.955, 16.403], [6.603, 0.937, 19.782], [6.743, 7.5, 18.101], [4.939, 2.68, 22.433], [6.689, 1.272, 21.949], [3.565, 4.306, 11.594], [4.798, 9.807, 12.365], [4.846, 9.164, 18.208], [3.056, 4.7, 14.23], [1.494, 4.37, 16.904], [10.446, 8.407, 12.417], [2.973, 7.634, 18.062], [10.496, 1.752, 12.303], [1.677, 9.407, 12.047], [7.209, 4.296, 14.786], [4.83, 9.315, 16.153], [2.989, 5.927, 16.156], [6.957, 5.641, 16.638], [6.093, 1.14, 16.235], [10.204, 8.036, 14.849], [8.764, 3.049, 14.715], [2.815, 9.726, 13.671], [1.192, 9.417, 16.159], [3.024, 10.372, 17.928], [2.325, 2.895, 14.473], [6.619, 8.706, 15.464], [9.417, 0.342, 16.273], [0.534, 6.09, 15.3], [3.457, 1.548, 15.39]]}, "structure_after_r2SCAN": {"cell_angstrom": [10.5, 10.5, 29.0], "elements": "O Si O Si O O O Si O O Si Si O O Si Si O Si O Si O O O O O O Si O O Si Si O Si O O O O O O O O O Si O Si Si Si Si O O O O O O O O Si Si O O O O Si Si O O Si O O O O Si O O Hf O Hf O O O O O O O Hf Hf O Hf O O O O O O O O O O O Hf O Hf O O O Hf Hf O Hf O Hf O O O O Hf O O O O O Hf Hf Hf O Hf O Hf O O O O O Hf Hf O Hf Hf Hf O Hf O Hf O O Ca Mg O O O O Ca Mg O O Ca Ca Ca Ca Mg O O O Mg Mg Mg O O", "tags": "100110101110011100010110001110011100100000011001011110001000101100111110121121111111111222122111222222212111222122212121222111112221211222211122111111111111111111111111", "positions_angstrom": [[6.946, 0.901, 11.804], [8.084, 5.656, 6.464], [2.458, 1.23, 7.66], [3.161, 2.804, 11.263], [4.176, 6.494, 9.841], [4.621, 7.228, 5.369], [2.486, 2.784, 9.758], [8.967, 0.831, 7.048], [3.261, 8.857, 10.95], [6.004, 8.554, 10.65], [3.946, 5.219, 12.77], [7.81, 8.662, 6.665], [7.625, 8.585, 8.299], [8.546, 7.103, 10.478], [3.232, 7.269, 10.951], [6.313, 8.916, 9.204], [8.011, 5.58, 8.092], [2.859, 3.557, 5.631], [8.404, 7.239, 6.137], [0.164, 4.399, 15.482], [5.014, 1.647, 7.107], [0.368, 3.043, 14.564], [9.059, 3.113, 12.526], [6.356, 9.006, 6.033], [0.539, 3.223, 7.829], [4.599, 8.04, 7.832], [6.148, 2.164, 11.129], [9.017, 4.589, 10.258], [6.933, 6.819, 14.575], [5.016, 5.669, 5.783], [3.93, 6.607, 8.259], [7.919, 8.957, 12.474], [1.211, 7.381, 9.053], [3.332, 6.703, 12.457], [9.648, 1.973, 6.1], [4.716, 5.544, 7.361], [0.803, 0.304, 10.775], [10.43, 6.488, 8.816], [6.643, 5.344, 5.699], [5.637, 10.237, 8.622], [2.336, 6.854, 8.016], [2.965, 3.714, 7.242], [6.07, 1.26, 8.254], [6.788, 3.583, 11.455], [6.867, 5.526, 13.603], [10.417, 3.417, 6.31], [4.815, 8.59, 6.303], [9.026, 8.371, 11.411], [9.85, 0.458, 8.343], [9.159, 9.526, 10.273], [8.906, 0.585, 13.777], [5.502, 5.575, 12.775], [1.688, 6.945, 10.527], [3.967, 4.629, 5.036], [7.546, 1.38, 7.606], [0.984, 8.976, 8.908], [7.609, -0.04, 13.04], [3.644, 0.997, 6.518], [3.87, 9.921, 6.088], [9.304, 4.615, 6.079], [4.56, 1.873, 11.476], [1.226, 3.705, 5.327], [8.988, 5.971, 9.396], [8.303, 4.2, 11.671], [8.76, 9.914, 6.26], [3.258, 1.998, 5.271], [-0.005, 10.128, 9.568], [6.332, 10.243, 14.018], [6.099, 2.185, 9.522], [8.114, 5.554, 12.559], [2.231, 2.347, 12.457], [2.073, 2.758, 8.195], [9.15, 4.262, 16.123], [2.927, 8.845, 21.771], [8.264, 3.097, 17.789], [8.175, 7.198, 19.819], [1.175, 7.731, 22.057], [6.855, 4.623, 18.398], [9.801, 10.042, 17.75], [4.725, 2.219, 19.991], [8.274, 8.927, 15.947], [8.163, 2.158, 19.713], [6.493, 10.05, 17.699], [2.922, 2.551, 18.171], [2.932, 0.862, 19.393], [2.975, 6.474, 19.484], [4.606, 10.249, 19.482], [9.926, -0.182, 23.16], [8.174, 3.915, 23.586], [4.673, 3.915, 23.593], [1.195, 7.584, 19.912], [8.177, 1.109, 23.535], [1.178, 9.169, 23.584], [4.708, 7.586, 19.874], [9.622, 4.461, 18.745], [1.477, 5.125, 19.36], [9.925, 8.845, 21.77], [8.174, 9.167, 23.586], [4.675, 6.358, 23.536], [2.927, 5.065, 23.162], [9.922, 1.068, 21.575], [2.927, -0.186, 23.162], [1.172, 6.359, 23.529], [6.183, 2.209, 17.863], [1.171, 1.111, 23.532], [9.869, 0.752, 19.461], [10.09, 6.249, 19.443], [9.972, 7.456, 17.868], [6.426, -0.184, 23.162], [2.928, 3.595, 21.771], [8.174, 2.48, 22.06], [8.131, 10.056, 19.666], [6.421, 3.596, 21.772], [2.927, 1.068, 21.58], [4.676, 9.166, 23.589], [1.014, 3.441, 18.395], [6.42, 6.319, 21.58], [1.157, 10.212, 19.537], [6.423, 8.847, 21.77], [1.111, 2.19, 19.994], [9.925, 6.317, 21.576], [8.174, 7.73, 22.06], [6.424, 5.064, 23.164], [1.126, 8.892, 17.924], [4.449, 4.811, 16.826], [8.116, 8.745, 18.019], [4.514, 5.088, 19.601], [2.908, 10.01, 15.407], [1.178, 3.917, 23.586], [2.927, 6.318, 21.578], [4.679, 1.109, 23.538], [10.085, 2.071, 17.878], [8.177, 6.356, 23.53], [4.717, 3.567, 18.319], [6.289, 6.274, 19.462], [9.926, 3.593, 21.77], [4.675, 7.728, 22.061], [1.177, 2.479, 22.058], [9.926, 5.065, 23.159], [8.041, 1.846, 16.112], [6.353, 0.768, 19.41], [6.456, 7.373, 17.762], [4.674, 2.478, 22.062], [6.424, 1.07, 21.578], [3.667, 4.315, 11.449], [4.636, 9.96, 12.249], [4.676, 8.903, 17.92], [3.332, 4.598, 14.099], [1.394, 4.223, 16.573], [10.365, 8.259, 12.304], [2.737, 7.438, 17.739], [10.644, 1.668, 12.538], [1.559, 9.279, 11.922], [6.94, 4.175, 14.491], [4.584, 8.995, 15.816], [2.729, 5.966, 15.845], [6.53, 5.496, 16.336], [5.829, 1.068, 15.921], [9.922, 7.772, 14.632], [8.562, 2.97, 14.53], [2.633, 9.805, 13.46], [1.058, 9.104, 15.853], [2.783, 10.179, 17.612], [2.495, 2.836, 14.41], [6.455, 8.591, 15.204], [9.148, 0.231, 15.907], [0.47, 5.855, 14.877], [3.531, 1.377, 15.27]]}, "run_times": ["melt and quench of 2 cells with the learned potential PET-MAD, 64 runs (168 atoms): 3,122 to 6,261 s each on 4 vCPUs (AMD EPYC, Intel Xeon).", "r²SCAN relaxation, 127 runs (168 atoms): 114 to 1,164 s each on 16 vCPUs (AMD EPYC, Intel Xeon).", "HSE06 single point, 4 runs (168 atoms): 612 to 856 s each on 16 vCPUs (AMD EPYC, Intel Xeon)."]}